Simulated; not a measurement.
{"formula": "K2NiNp3O12", "space_group": "C2/m", "property": "refractive index and optical absorption", "method": {"name": "r²SCAN by independent particles, moved to HSE06's gap, without excitons, local fields, phonons or spin–orbit coupling", "program": "dft", "known_error": "We have no test on magnets, and in our tests on 54 other crystals with direct gaps over 1.2 eV, it missed the refractive index measured below the gap by 3% on average."}, "notes": ["Spin–orbit coupling, which is left out, splits a partly filled f shell, and may change the gap and this spectrum markedly.", "The onsets share the error of HSE06's gap. We have no test on such magnets, and in our tests on four magnetic dioxides of actinides HSE06 missed the measured gap by 0.3 eV on average.", "Coordinates of k are in the reciprocal axes of the conventional cell.", "The remaining notes are on the crystal's structure and ground state.", "A partly filled 5f shell has several states in r²SCAN, and a calculation can end in one that is up to 0.1 eV per atom above the lowest, with another gap and another ranking of the magnetic orders. An order of the 5f electrons can distort a crystal far more here than it really does: in our tests it strained a cubic one by 3.5%.", "The ground state's moments on neptunium are the spins alone, without the orbital moments that spin–orbit coupling brings. The real moments on neptunium, and their order, may be quite different, or they may vanish.", "r²SCAN puts the filled 5f levels of neptunium too high and the empty ones too low, so the real gap may be much wider than r²SCAN's, as it was by 1.5 to 2 eV in our tests of three dioxides.", "The ground state's two gaps alone don't show whether spin–orbit coupling has inverted the bands.", "With spin–orbit coupling a gap in r²SCAN is usually too narrow, unless the bands are inverted, so it needn't be nearer the real one than the gap without.", "r²SCAN can choose the wrong magnetic order, or give one to a crystal that really has none."], "caution": "Some of these results are doubtful; see the notes after them.", "structure": {"cell": {"a": 12.407, "b": 7.891, "c": 7.289, "beta": 120.33}, "sites": [["K", "4i", 0.3209, 0, 0.4975], ["Ni", "2a", 0, 0, 0], ["Np", "2c", 0, 0, 0.5], ["Np", "4e", 0.25, 0.25, 0], ["O", "4i", 0.0601, 0, 0.3102], ["O", "4i", 0.3191, 0, 0.0736], ["O", "8j", 0.1266, 0.1825, 0.0592], ["O", "8j", 0.1356, 0.1957, 0.6804]], "relaxed_in": "r²SCAN", "starting_structure": "a calculated one from the Alexandria database"}, "values": {"refractive_index_at_long_wavelengths": 2.05, "electronic_permittivity": 4.2, "refractive_index_at_589_nm": 2.14, "refractive_index_at_589_nm_by_polarisation": {"along a": 2.12, "perpendicular to the ab plane": 2.14, "along b": 2.15}, "birefringence_at_long_wavelengths": 0.017, "birefringence_at_589_nm": 0.039, "abbe_number": 15, "onset_of_direct_absorption_at_1_per_μm_eV": 2.82, "onset_above_band_gap_eV": 0.11, "onset_of_direct_absorption_at_10_per_μm_eV": 4.02, "direct_absorption_at_589_nm_per_μm": 0, "efficiency_of_an_ideal_solar_cell_0.5_μm_thick_by_direct_absorption_percent": 2.8}, "ground_state": {"method": "r²SCAN", "program": "dft", "energy_above_hull_meV_per_atom": 83, "magnetic_order": "ferromagnetic"}, "notes_on_the_results": {"notes": ["Every transition is moved up by 2.16 eV, which makes the least direct gap 2.82 eV, as in HSE06. The band gap in HSE06 is 2.72 eV, and without phonons nothing is absorbed between the two.", "The transition across r²SCAN's least direct gap, at the zone-boundary point k = (0, 0, 0.5), is forbidden or nearly so: its Kane energy 2|p|²/m is under 0.01 eV. The first transition at that point whose mean Kane energy is 1 eV or more lies 1.97 eV higher.", "Some polarisation reaches 1 per μm at 2.82 eV, but from 2.93 to 3.24 eV none does, and only at 3.70 eV do they all. The first polarisation lies at 50° from c and the last at 19° from a, 88° apart. In between, the strongest absorption falls back to 0.00 per μm, at 3.00 eV.", "Up to 10 eV, the mean ε₂, smoothed by 0.1 eV, has peaks of 4.4 at 4.8 eV and 4.3 at 7.7 eV.", "Sunlight (AM1.5G) offers 3.8 mA/cm² above the band gap of 2.72 eV, of which a film 500 nm thick on a mirror, with no reflection at its front, absorbs 1.3 by direct transitions. With only the radiative loss of a perfect absorber with that gap, a film's efficiency would be 2.8%. That is as uncertain as the absorption near the edge.", "The shift exceeds the gap that it corrects, so the strength of the absorption near the edge is uncertain. Where that absorption is strong, the index is uncertain too, even at long wavelengths. In a magnet one shift for all transitions is crude, and those within an ion's own shell, which colour many such crystals, are missing. With Np, spin–orbit coupling could lower the edge by anything from almost nothing to about 1.2 eV, and no value from this spectrum is corrected for that. If p, d or f levels of Np form a band edge, spin–orbit coupling mixes them, which can brighten a weak or forbidden transition, though not one that parity forbids, and can shrink the spread between polarisations. r²SCAN misplaces the f levels of Np, so the transitions from or to them are unreliable.", "A weaker band lies below the main absorption, and the onset at 1 per μm may be either's.", "The remaining notes are on the crystal's structure and ground state.", "The crystal's relaxation moved far from the starting structure.", "The crystal's relaxation began in space group R-3m with 18 atoms in the primitive cell, and didn't keep that symmetry."]}, "run_times": {"this_property": ["HSE06 single point with band energies, 2 runs (18 atoms, 3×3×3 k-mesh, bands at 6 k-points, spin-polarised): 3.9 to 5.2 min each on 16 vCPUs (AMD EPYC).", "PBEsol+U single point, 2 runs (18 atoms, 2×2×2 k-mesh, spin-polarised): 39 to 45 s each on 4 vCPUs (Intel Xeon).", "PBEsol+U search for the lowest filling of the orbitals (18 atoms, 2×2×2 k-mesh, spin-polarised, light settings): 3.5 min on 4 vCPUs (Intel Xeon).", "r²SCAN single point with independent-particle optics, 2 runs (18 atoms, 5×5×5 k-mesh, spin-polarised): 49 s (1 k-point for the optics, 66 empty bands) and 8.4 min (104 empty bands, k·p interpolation between the k-points) on 16 vCPUs (AMD EPYC).", "Together these used 5.2 vCPU-hours."]}}